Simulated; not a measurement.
{"material": "PdSe", "space_group": "P4_2/m (84)", "method": "Plane-wave PAW DFT in our DFT code, on a perfect, fully ordered crystal, which may really be disordered, or stable only at another pressure or temperature. The main method, r²SCAN, relaxed it at 0 K within its space group, and searched its primitive cell for a lower electronic or magnetic state. Its Fermi surface is in r²SCAN, PBEsol, LAK (the meta-GGA of Lebeda, Aschebrock and Kümmel), HSE06 and r²SCAN with spin–orbit coupling, all from that structure and any moments, with no further search. Spin–orbit coupling is left out unless it's named. The interpolated bands were cut into sheets at a row of energies, for a thermal mean at 295 K, and Chambers's formula was summed over the electrons' semiclassical orbits on them, without magnetic breakdown. Except in any section on phonons, the scattering isn't calculated. Every state is assumed to have either the same mean free path λ or the same relaxation time, whose size then cancels from the weak-field Hall coefficient. The Hall tensors for assumed scattering in r²SCAN, PBEsol, LAK and r²SCAN with spin–orbit coupling, at 295 K, and any bands' parts of them, come instead from further runs, in which our own code summed the weak-field limit of Chambers's formula over the sheets' triangles, with no orbits. Those sheets were cut at the usual accuracy.", "definitions": "The Hall tensor R is that of E = (R B) × J, and is negative for electrons. Its mean is a third of its trace. The Hall density is 1/|eR|, from that mean, and counts the carriers only for a single round pocket. ρλ is the resistivity times an equal path, and its mean is that of the mean conductivity. The Hall mobility is the size of the mean R over the mean resistivity, so in an anisotropic metal it mixes directions. It's left out where the anisotropy is extreme, or puts it above the mobility for every choice of axes. The ballistic conductance is per area of the named plane. x lies along a, y in the plane of a and b, and z at right angles to both.", "tests": "Our tests, as shares of a Hall tensor's largest component (or of 0.5e-10 m³/C, if that is more), for assumed scattering: in the main method, finer meshes and sheets moved about 4,000 metals' tensors at 0 K by a median 0.3%, about one in 100 by over 10%, and the worst by 56%. Our own sum over the triangles stands in for the orbits where the usual sheets failed, where ρλ differs over tenfold between directions, or where the tensors at 0 and 295 K lie very far apart. In PBEsol, VASP with BoltzTraP2 repeated 131 cells of up to 8 atoms within a median 2.5% for equal paths and 5% for equal times, though a tenth were over about 20% off, and the worst 73%. The finer settings moved the mean transverse magnetoresistance at 100 T nm by a median 0.3% of itself and up to 20%, where it's over 0.001%. HSE06's k-mesh is twice as coarse as the others', and neither it nor the phonons' meshes were tested.", "lab_check": "Our Hall coefficients missed their lab check, which was fixed beforehand for equal paths. In 15 nonmagnetic compounds at room temperature, two of them silicides and none an aluminide, the main method's differed from the measured ones by a median 59%, with one sign wrong, and 5 of 14 elements' signs were wrong too. For equal times the compounds' differed by 57%, with no sign wrong. With the phonons' own scattering they differed by 39%, with no sign wrong, in the 14 that gave a value. Most of the measurements are of films or were read off figures, and three doubtful ones were left out. Other studies of three of our worst misses, which we looked for only afterwards, differ from those used by up to tenfold and lie nearer to ours, so these figures may overstate our errors up to twofold.", "series": ["The Pd–Se system: Hall coefficients"], "doubts": ["Some of these results are doubtful; see the notes after them."], "with_the_phonons'_scattering": "Its phonons weren't calculated, so its stability is unchecked too.", "Hall_coefficient_at_295_K_for_assumed_scattering_1e-10_m3_C": {"r²SCAN": {"equal_mean_free_paths": {"field along a": -4.74, "field along c": -60.9, "mean": -23.5}, "equal_relaxation_times": {"field along a": -583.0, "field along c": -637.0, "mean": -601.0}}, "PBEsol": {"equal_mean_free_paths": {"field along a": 47.2, "field along c": 7.56, "mean": 34.0}, "equal_relaxation_times": {"field along a": -260.0, "field along c": -291.0, "mean": -270.0}}, "LAK": {"equal_mean_free_paths": {"field along a": -486.0, "field along c": -654.0, "mean": -542.0}, "equal_relaxation_times": {"field along a": -1820.0, "field along c": -2000.0, "mean": -1880.0}}, "r²SCAN with spin–orbit coupling": {"equal_mean_free_paths": {"field along a": -15.7, "field along c": -53.9, "mean": -28.4}, "equal_relaxation_times": {"field along a": -584.0, "field along c": -622.0, "mean": -596.0}}}, "no_result": {"HSE06": "It has a gap, or at least no Fermi surface that could be resolved at 0 K."}, "its_mean_for_equal_paths": {"sign": "The methods disagree on its sign.", "range_across_methods_1e-10_m3_C": 576.0, "as_percent_of_their_mean_size": 370.0, "equal_times_give_the_opposite_sign_in": ["PBEsol"]}, "from_that_mean": {"r²SCAN": {"sign": "as of electrons", "Hall_density_1e22_per_cm3": 0.266, "Hall_density_per_atom": 0.0533, "Hall_mobility_for_each_nm_of_path_cm2_V_s": 0.513}, "LAK": {"sign": "as of electrons", "Hall_density_1e22_per_cm3": 0.0115, "Hall_density_per_atom": 0.00231, "Hall_mobility_for_each_nm_of_path_cm2_V_s": 4.82}, "r²SCAN with spin–orbit coupling": {"sign": "as of electrons", "Hall_density_1e22_per_cm3": 0.22, "Hall_density_per_atom": 0.044, "Hall_mobility_for_each_nm_of_path_cm2_V_s": 0.624}}, "by_band_in_r²SCAN_for_equal_paths": {"about": "The bands near the Fermi level, upwards in energy, but for those with next to no part. Two that a screw axis sticks together on a face of the zone count as one.", "bands": [{"percent_of_the_conductivity": 0.9, "part_of_the_mean_Hall_coefficient_1e-10_m3_C": 8.79}, {"percent_of_the_conductivity": 47.1, "part_of_the_mean_Hall_coefficient_1e-10_m3_C": 273.0}, {"percent_of_the_conductivity": 51.9, "part_of_the_mean_Hall_coefficient_1e-10_m3_C": -305.0}]}, "magnetoresistance": {"about": "The rise of the resistivity in a field, in % and to no finer than 0.001, for equal paths. It depends only on the field times the path. A mean is over fields and currents along x, y and z. These values have no lab check.", "transverse_mean": {"r²SCAN": {"100 T nm": 2.0, "1000 T nm": 150.0}, "PBEsol": {"100 T nm": 1.6, "1000 T nm": 110.0}, "LAK": {"100 T nm": 2.9, "1000 T nm": 200.0}, "r²SCAN with spin–orbit coupling": {"100 T nm": 1.9, "1000 T nm": 140.0}}, "longitudinal_mean": {"r²SCAN": {"100 T nm": 0.16, "1000 T nm": 3.9}, "PBEsol": {"100 T nm": 0.17, "1000 T nm": 3.8}, "LAK": {"100 T nm": 0.15, "1000 T nm": 3.6}, "r²SCAN with spin–orbit coupling": {"100 T nm": 0.15, "1000 T nm": 3.7}}, "in_r²SCAN_at_100_T_nm": {"field along x": {"current along x": 0.21, "current along y": 2.1, "current along z": 2.1}, "field along y": {"current along x": 2.1, "current along y": 0.21, "current along z": 2.1}, "field along z": {"current along x": 1.8, "current along y": 1.8, "current along z": 0.05}}}, "Fermi_surface": {"r²SCAN": {"rho_lambda_1e-16_ohm_m2": {"along a": 485.0, "along c": 411.0, "mean": 457.0}, "mean_speed_1e5_m_s": 2.5, "ballistic_conductance_1e15_S_m2": {"(001)": 0.0179, "(100)": 0.016, "(110)": 0.016, "(101)": 0.0165, "(111)": 0.0162}}, "PBEsol": {"rho_lambda_1e-16_ohm_m2": {"along a": 269.0, "along c": 244.0, "mean": 260.0}, "mean_speed_1e5_m_s": 2.62, "ballistic_conductance_1e15_S_m2": {"(001)": 0.0308, "(100)": 0.0284, "(110)": 0.0287, "(101)": 0.0287, "(111)": 0.0285}}, "LAK": {"rho_lambda_1e-16_ohm_m2": {"along a": 1200.0, "along c": 994.0, "mean": 1120.0}, "mean_speed_1e5_m_s": 2.19, "ballistic_conductance_1e15_S_m2": {"(001)": 0.00729, "(100)": 0.00644, "(110)": 0.00645, "(101)": 0.00676, "(111)": 0.00663}}, "r²SCAN with spin–orbit coupling": {"rho_lambda_1e-16_ohm_m2": {"along a": 476.0, "along c": 419.0, "mean": 456.0}, "mean_speed_1e5_m_s": 2.46, "ballistic_conductance_1e15_S_m2": {"(001)": 0.0177, "(100)": 0.0162, "(110)": 0.0162, "(101)": 0.0165, "(111)": 0.0163}}}, "at_0_K": {"Hall_coefficient_1e-10_m3_C": {"r²SCAN": {"equal_mean_free_paths": {"field along a": 179.0, "field along c": 184.0, "mean": 181.0}, "equal_relaxation_times": {"field along a": -813.0, "field along c": -799.0, "mean": -808.0}}, "PBEsol": {"equal_mean_free_paths": {"field along a": 77.4, "field along c": 71.5, "mean": 75.4}, "equal_relaxation_times": {"field along a": -311.0, "field along c": -314.0, "mean": -312.0}}, "LAK": {"equal_mean_free_paths": {"field along a": 1460.0, "field along c": 1700.0, "mean": 1540.0}, "equal_relaxation_times": {"field along a": -7440.0, "field along c": -7040.0, "mean": -7310.0}}, "HSE06": "It has a gap, or at least no Fermi surface that could be resolved at 0 K.", "r²SCAN with spin–orbit coupling": {"equal_mean_free_paths": {"field along a": 176.0, "field along c": 190.0, "mean": 181.0}, "equal_relaxation_times": {"field along a": -814.0, "field along c": -787.0, "mean": -805.0}}}, "largest_change_of_a_component_with_finer_meshes_and_sheets_in_r²SCAN": {"equal_mean_free_paths": {"1e-10_m3_C": 1.4, "percent_of_the_largest_component": 0.8}, "equal_relaxation_times": {"1e-10_m3_C": 1.5, "percent_of_the_largest_component": 0.2}}}, "copper_calculated_likewise": {"Hall_coefficient_at_295_K_1e-10_m3_C": {"with_the_phonons'_scattering": {"r²SCAN": -0.399, "PBEsol": -0.389, "RPBE": -0.477}, "equal_mean_free_paths": {"r²SCAN": -0.357, "PBEsol": -0.358, "LAK": -0.35, "HSE06": -0.375}, "equal_relaxation_times": {"r²SCAN": -0.452, "PBEsol": -0.453, "LAK": -0.444, "HSE06": -0.472}}, "transverse_magnetoresistance_at_100_T_nm_percent": {"r²SCAN": 0.027, "PBEsol": 0.027, "LAK": 0.027, "HSE06": 0.028}}, "structure_in_r²SCAN": {"conventional_cell": {"lengths_A": [6.7882, 6.7882, 6.9614], "angles_deg": [90.0, 90.0, 90.0]}, "primitive_vectors_A": [[6.7882, 0.0, 0.0], [0.0, 6.7882, 0.0], [0.0, 0.0, 6.9614]], "fractional_sites": [["Pd", 0.0, 0.5, 0.0], ["Pd", 0.5, 0.0, 0.5], ["Pd", 0.0, 0.0, 0.25], ["Pd", 0.0, 0.0, 0.75], ["Pd", 0.4683, 0.2602, 0.0], ["Pd", 0.5317, 0.7398, 0.0], ["Pd", 0.7398, 0.4683, 0.5], ["Pd", 0.2602, 0.5317, 0.5], ["Se", 0.1936, 0.3078, 0.2291], ["Se", 0.8064, 0.6922, 0.2291], ["Se", 0.6922, 0.1936, 0.7291], ["Se", 0.3078, 0.8064, 0.7291], ["Se", 0.8064, 0.6922, 0.7709], ["Se", 0.1936, 0.3078, 0.7709], ["Se", 0.3078, 0.8064, 0.2709], ["Se", 0.6922, 0.1936, 0.2709]]}, "notes_on_the_results": {"doubts": ["In r²SCAN, PBEsol, LAK and r²SCAN with spin–orbit coupling its Fermi surface is small, so a slight shift of its bands or slight doping could change these values greatly.", "It has a gap, or nearly one, in HSE06, so it may be no metal. A hybrid's coarse mesh can open a false gap.", "In r²SCAN its bands' parts of the mean Hall coefficient for equal paths nearly cancel, so unequal scattering could change even its sign."]}, "run_times": ["r²SCAN relaxation of the crystal, with a search for lower electronic states, in our DFT code (16 atoms): 217 s on 32 vCPUs (Intel Xeon).", "r²SCAN Fermi sheets at 295 K, with their orbits in a magnetic field, in our DFT code (16 atoms): 101 s on 16 vCPUs (Intel Xeon).", "r²SCAN Fermi sheets at 0 K, with their orbits in a magnetic field, in our DFT code, 2 runs (16 atoms): 62 to 69 s each on 16 vCPUs (Intel Xeon).", "PBEsol Fermi sheets at 295 K, with their orbits in a magnetic field, in our DFT code (16 atoms): 73 s on 16 vCPUs (AMD EPYC).", "PBEsol Fermi sheets at 0 K, with their orbits in a magnetic field, in our DFT code (16 atoms): 22 s on 16 vCPUs (AMD EPYC).", "LAK Fermi sheets at 295 K, with their orbits in a magnetic field, in our DFT code (16 atoms): 77 s on 16 vCPUs (AMD EPYC).", "LAK Fermi sheets at 0 K, with their orbits in a magnetic field, in our DFT code (16 atoms): 44 s on 16 vCPUs (AMD EPYC).", "HSE06 Fermi sheets at 295 K, with their orbits in a magnetic field, in our DFT code (16 atoms): 220 s on 16 vCPUs (Intel Xeon).", "HSE06 Fermi sheets at 0 K, with their orbits in a magnetic field, in our DFT code (16 atoms): 347 s on 16 vCPUs (Intel Xeon).", "r²SCAN with spin–orbit coupling Fermi sheets at 295 K, with their orbits in a magnetic field, in our DFT code (16 atoms): 302 s on 16 vCPUs (AMD EPYC 9755).", "r²SCAN with spin–orbit coupling Fermi sheets at 0 K, with their orbits in a magnetic field, in our DFT code (16 atoms): 175 s on 16 vCPUs (AMD EPYC).", "r²SCAN Fermi sheets at 295 K, for the sum over their triangles, in our DFT code (16 atoms): 129 s on 16 vCPUs (Intel Xeon).", "PBEsol Fermi sheets at 295 K, for the sum over their triangles, in our DFT code (16 atoms): 86 s on 16 vCPUs (AMD EPYC).", "LAK Fermi sheets at 295 K, for the sum over their triangles, in our DFT code (16 atoms): 153 s on 16 vCPUs (Intel Xeon).", "r²SCAN with spin–orbit coupling Fermi sheets at 295 K, for the sum over their triangles, in our DFT code (16 atoms): 680 s on 16 vCPUs (Intel Xeon)."]}